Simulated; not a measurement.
{"material": "A free film of hexagonal (P-3m1) La2O3 with (0001) faces, 6 layers of cations thick, in a 2×2 cell, at its crystal's own lattice, bare", "series": ["A free film of hexagonal (P-3m1) La2O3 with (0001) faces, 6 layers of cations thick, at its crystal's own lattice, bare. What changes is the cell, in which a larger one allows more reconstructions."], "method": "Plane-wave PAW DFT in VASP 6.6.1, with static nuclei and a 600 eV cutoff, on a neutral periodic film of La24O36 with 14 Å of vacuum and a dipole correction. It was cut from the crystal's r²SCAN+rVV10 structure (indexed on a cell of 3.927, 3.927 and 6.079 Å at 90.0°, 90.0° and 120.0°), with a face of 7.855 × 7.855 Å at 60.0°. Energies are on a 1×2 k-mesh that is shifted off Γ. Levels are on a 2×2 one with Γ, which can miss a band's edge, and so are HSE06's energies, as differences from r²SCAN+rVV10's. One-shot HSE06 is HSE06's energy and levels on r²SCAN+rVV10's orbitals, without self-consistency. There is no vibrational energy, substrate or electrode. The learned potential PET-MAD, with an electrostatic term of ours, relaxed 274 arrangements of a face on 1 cut between the layers of cations, with the inside held, and then 14 whole films. With its steps, r²SCAN+rVV10 relaxed 1 structure. No larger cell was searched, and no other phase unless the film fell into it. Every atom was free, with no symmetry. The other functionals' values are single points on that structure and on its crystal's. By our own marks, a film keeps its phase if at most a twentieth of its middle layers' bonds break, as few are new, and as vectors they lie within 0.35 Å of the crystal's on average. A bond that moves by over 1.2 Å counts as broken.", "known_errors": ["r²SCAN+rVV10's bare surface energies, as means over Wulff shapes, against 17 measured on oxides, nearly all by calorimetry on powders: 28% off on average (our mark is 25%), and 7 are too large in size; the changes between them are 79% off (mark 50%), and 37 of 49 go the right way. This missed our marks. The measurements disagree too: monoclinic ZrO2 has 3.45 J/m² by its heat of solution (Radha et al., 2009), and 1.93 by that of adsorbing water (Drazin and Castro, 2015).", "r²SCAN+rVV10's shifts of the outer atoms, against 18 from diffraction on TiO2, Al2O3, MgO and ZnO: 64% off on average (our mark is 40%), and 12 are too large in size; 16 of 18 have the right sign. This missed our marks.", "The crystals' ionisation energies in HSE06, one-shot or self-consistent, against 9 from photoemission on oxides and GaN: 7% off on average (our mark is 10%), and 3 are too large in size; the changes between them are 71% off (mark 50%), and 24 of 27 go the right way. This missed our marks.", "A search with twice the effort, from another seed, found a lower form, by over 0.02 J/m², in 0 of 40 bare films that keep their phase. The largest gain was 0.00 J/m², or 0% of their mean surface energy.", "The records give the forms so found, but a film with no such start may have missed as much.", "In PBEsol, Quantum ESPRESSO's energies for each area differ from VASP's by 1.1% on average, in 82 of our bare films.", "On average over the 28 of our bare La2O3 films that had both, one-shot HSE06 differs from self-consistent HSE06 by 0.1% in the energy for each area, +0.13 eV (+2.4%) in the ionisation energy and +0.15 eV (+3.5%) in the gap."], "thickness_at_the_crystal's_density_nm": 1.82, "r²SCAN+rVV10_phase": "Of the 88 bonds that its middle has as cut, it has broken 0, and it has made 0 new. As vectors they lie 0.00 Å from the crystal's. The coordination there is 6.0. So it keeps its phase.", "energies": {"about": "The film's energy over that of its crystal, for the area of its two faces, so it's their mean.", "surface_energy_J_per_m2": {"r²SCAN+rVV10": 0.974, "r²SCAN": 0.791, "PBEsol": 0.794, "LDA": 0.966, "one-shot HSE06": 0.723, "spread_as_percent_of_the_main_value": 26}, "the_compound's_usual_phase": "hexagonal (P-3m1)", "the_film's_energy_over_that_phase's_crystal_meV_per_cation": {"r²SCAN+rVV10": 270.8, "r²SCAN": 219.8, "PBEsol": 220.6, "LDA": 268.6, "one-shot HSE06": 200.8}}, "r²SCAN+rVV10_stress": {"about": "The film's stress beyond its crystal's, as the mean of its two faces. It's positive where a face would shrink, and x is along the cell's first axis.", "surface_stress_N_per_m": {"xx": 3.01, "yy": 3.0, "xy": 0.01}}, "levels_eV": {"the_top's_vacuum_over_the_bottom's": {"r²SCAN+rVV10": 0.0, "r²SCAN": 0.0, "PBEsol": 0.0, "LDA": 0.0}, "about_the_edges": "Against the vacuum beside each face. The film's own edges are its last filled and first empty levels, wherever in the film they lie. The crystal's edges are those of the bulk, placed by the mean potential at the middle layers' cations, so they leave out surface states and confinement.", "the_film's_own_edges": {"r²SCAN+rVV10": {"top": {"ionisation_energy": 5.73, "electron_affinity": 1.34}, "bottom": {"ionisation_energy": 5.73, "electron_affinity": 1.34}, "gap": 4.39}, "one-shot HSE06": {"top": {"ionisation_energy": 6.44, "electron_affinity": 0.96}, "bottom": {"ionisation_energy": 6.44, "electron_affinity": 0.96}, "gap": 5.48}}, "the_crystal's_edges": {"r²SCAN+rVV10": {"top": {"ionisation_energy": 5.68, "electron_affinity": 1.43}, "bottom": {"ionisation_energy": 5.68, "electron_affinity": 1.43}, "gap": 4.25}, "one-shot HSE06": {"top": {"ionisation_energy": 6.39, "electron_affinity": 0.9}, "bottom": {"ionisation_energy": 6.4, "electron_affinity": 0.9}, "gap": 5.5}}}, "r²SCAN+rVV10_structure": {"about": "Coordinations are Hoppe's effective ones, with their weighted bond lengths. An anion's charge is Bader's, with its hydrogens'. A face's anions are those down to 1.2 Å under its outer layer of cations.", "space_group_within_0.05_A": "P-3m1", "its_cut_leaves_two_like_faces": true, "the_crystal": {"coordination": 6.0, "bond_A": 2.45, "bader_charge_e": 2.08, "anions": ["8 O on 4 cations at 2.38 Å, -1.36 e", "4 O on 6 cations at 2.71 Å, -1.43 e"]}, "layers_of_cations_from_the_top": {"coordination": [4.9, 6.0, 6.0, 6.0, 6.0, 4.9], "bond_A": [2.438, 2.451, 2.451, 2.451, 2.451, 2.438], "bader_charge_e": [2.08, 2.08, 2.08, 2.08, 2.08, 2.08]}, "spacings_between_them_A": [2.987, 3.098, 2.984, 3.099, 2.988], "their_changes_from_the_crystal's_percent": [0.2, 0.1, 0.1, 0.1, 0.2], "each_face's_anions_and_any_foreign_ones_inside": {"top": ["4 O on 3 cations at 2.35 Å, -1.37 e"], "bottom": ["4 O on 3 cations at 2.35 Å, -1.37 e"]}, "cell_A": [[7.855, 0.0, 0.0], [3.927, 6.803, 0.0], [0.0, 0.0, 30.4]], "fractional_positions": {"O": "0.8335 0.8335 0.7692; 0.8335 0.3336 0.7692; 0.3335 0.8335 0.7692; 0.3335 0.3335 0.7692; 0.0001 0.0006 0.6998; 0.0000 0.5006 0.6998; 0.5000 0.5006 0.6998; 0.5001 0.0006 0.6997; 0.1668 0.1672 0.6293; 0.1667 0.6672 0.6293; 0.6668 0.1672 0.6293; 0.6667 0.6672 0.6293; 0.3335 0.8339 0.5707; 0.3335 0.3339 0.5707; 0.8335 0.8339 0.5707; 0.8335 0.3339 0.5707; 0.5001 0.0008 0.5000; 0.5002 0.5008 0.5000; 0.0002 0.0008 0.5000; 0.0001 0.5008 0.5000; 0.6668 0.1674 0.4293; 0.1667 0.1674 0.4293; 0.6668 0.6675 0.4293; 0.1668 0.6675 0.4293; 0.3335 0.3341 0.3707; 0.8335 0.3341 0.3707; 0.8335 0.8341 0.3707; 0.3335 0.8341 0.3707; 0.0002 0.5007 0.3003; 0.5001 0.5007 0.3003; 0.0001 0.0009 0.3003; 0.5001 0.0008 0.3003; 0.1666 0.6675 0.2308; 0.6666 0.6675 0.2308; 0.6667 0.1674 0.2308; 0.1667 0.1675 0.2308", "La": "0.1668 0.6668 0.7493; 0.6668 0.1668 0.7493; 0.1668 0.1668 0.7493; 0.6668 0.6668 0.7493; 0.3335 0.8338 0.6510; 0.8335 0.3338 0.6510; 0.8335 0.8338 0.6510; 0.3335 0.3338 0.6510; 0.1668 0.1673 0.5491; 0.6667 0.6673 0.5491; 0.1667 0.6673 0.5491; 0.6668 0.1673 0.5491; 0.3335 0.3341 0.4509; 0.8335 0.3341 0.4509; 0.8335 0.8341 0.4509; 0.3335 0.8341 0.4509; 0.1667 0.1675 0.3490; 0.1667 0.6674 0.3490; 0.6667 0.1675 0.3490; 0.6667 0.6674 0.3490; 0.8334 0.8341 0.2508; 0.3333 0.8342 0.2507; 0.8334 0.3341 0.2507; 0.3334 0.3341 0.2507"}}, "run_times": ["a crystal's r²SCAN+rVV10 relaxation in VASP, with steps from PET-MAD (5 atoms): 461 s on 8 vCPUs (AMD EPYC).", "a search of the faces with the learned potential PET-MAD, 4 runs (15 to 60 atoms): 76 to 235 s each on 16 vCPUs (AMD EPYC, Intel Xeon).", "a film's r²SCAN+rVV10 relaxation in VASP, with steps from PET-MAD (15 atoms): 491 s on 8 vCPUs (Intel Xeon).", "a film's r²SCAN+rVV10 relaxation in VASP, with steps from PET-MAD (60 atoms): 2,649 s on 16 vCPUs (Intel Xeon).", "a film's single points in VASP, in r²SCAN+rVV10, r²SCAN, PBEsol and the LDA, with Bader's charges by critic2 (60 atoms): 2,367 s on 16 vCPUs (AMD EPYC).", "a film's one-shot HSE06 single point in VASP, after one in r²SCAN+rVV10 (60 atoms): 1,933 s on 32 vCPUs (AMD EPYC).", "a crystal's single points in VASP, in r²SCAN+rVV10, r²SCAN, PBEsol and the LDA, with Bader's charges by critic2, 2 runs (5 to 20 atoms): 186 to 705 s each on 8 vCPUs (AMD EPYC).", "a crystal's one-shot HSE06 single point in VASP, after one in r²SCAN+rVV10 (20 atoms): 252 s on 16 vCPUs (AMD EPYC).", "a crystal's one-shot HSE06 single point in VASP, after one in r²SCAN+rVV10 (5 atoms): 155 s on 8 vCPUs (AMD EPYC)."]}